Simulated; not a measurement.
{"formula": "Tl2InUTe4", "space_group": "P2/m", "property": "magnetic ground state among collinear orders", "method": {"name": "r²SCAN+rVV10", "program": "dft", "known_error": "On compounds of Ce, Yb and the actinides in our tests, it told rightly whether a magnet has a net moment or is an antiferromagnet in 29 of 41, and gave moments to 30 of 43 that have no magnetic order. Its competing phases and elements may have used any of our builds. Put on one zero, their energies agreed within 0.13 meV per atom in nine of ten, but about one magnetic run in fifty ended in another state."}, "notes": ["The moments are spins alone, and a site's is that within a sphere whose radius is about 0.4 of its atom's shortest bond.", "A label such as Te2 counts that element's sites, in the structure's order.", "The values with spin–orbit coupling rest on a further run, with no atom moved and the spins started along c. All the others leave it out. A small change in an actinide's spin doesn't show that the coupling matters little.", "A partly filled 5f shell has several states in r²SCAN, and a calculation can end in one that is up to 0.1 eV per atom above the lowest, with another gap and another ranking of the magnetic orders. In our tests, r²SCAN's volumes for metals with moments on uranium ran from 4% too small to 7% too large.", "The moments on uranium are the spins alone, without the orbital moment, which opposes the spin and is usually as large or larger. The real moments on uranium, and their order, may be quite different, and in many such metals they vanish.", "The fillings of the 5f orbitals in these states weren't compared, so some of the difference between them may not be a coupling of the spins.", "DFT can miss strong correlation in the 5f bands of uranium, so the real states at the Fermi level may be quite different.", "r²SCAN+rVV10 can give a metal moments that are too large, or that the real one lacks, and can choose the wrong order."], "caution": "Some of these results are doubtful; see the notes after them.", "structure": {"cell": {"a": 7.872, "b": 4.329, "c": 8.44, "beta": 107.71}, "sites": [["Tl", "1a", 0, 0, 0], ["Tl", "1e", 0.5, 0.5, 0], ["In", "1f", 0, 0.5, 0.5], ["U", "1g", 0.5, 0, 0.5], ["Te", "2m", 0.2306, 0, 0.71], ["Te", "2n", 0.2612, 0.5, 0.279]], "relaxed_in": "r²SCAN+rVV10", "starting_structure": "a calculated one from the Alexandria database"}, "values": {"magnetic_order": "antiferromagnetic", "kind_of_order_is_decided_in_this_method": true, "net_moment_μB_per_formula_unit": 0.0, "site_moments_μB": {"U": [2.51, -2.51], "Te2": [0.06, -0.06]}, "with_spin_orbit": {"sizes_of_spin_moments_μB": {"U": 2.34}}, "without_it_on_the_same_k_points": {"sizes_of_spin_moments_μB": {"U": 2.51}}, "list_of_orders": [{"order": "the ground state's order (spins opposed in none of the U–U pairs at 4.33 Å, all at 7.90 Å and all at 8.41 Å)", "energy_meV_per_magnetic_atom": -18.7}, {"order": "spins opposed in none of the U–U pairs at 4.33 Å, all at 7.90 Å and none at 8.41 Å", "energy_meV_per_magnetic_atom": -8.0}, {"order": "spins opposed in none of the U–U pairs at 4.33 Å, none at 7.90 Å and all at 8.41 Å", "energy_meV_per_magnetic_atom": -4.9}, {"order": "parallel spins", "energy_meV_per_magnetic_atom": 0}, {"order": "spins opposed in all of the U–U pairs at 4.33 Å, all at 7.90 Å and none at 8.41 Å", "energy_meV_per_magnetic_atom": 41}]}, "ground_state": {"method": "r²SCAN+rVV10", "program": "dft", "energy_above_hull_meV_per_atom": 58}, "notes_on_the_results": {"notes": ["By their coarse meshes of k-points, the list's energies can be several meV off.", "Spins are parallel out to 4.33 Å, and opposed in all of the U–U pairs at 7.87 Å and in all at 8.44 Å. The spins form alternating (1 0 −1) layers, 6.6 Å apart.", "This is the lowest state found from nine collinear starts. The list's distances and energies, per U, are from rougher runs with fewer k-points, on the structure relaxed from parallel spins. With the two compared states relaxed and with the full k-points, this state lies 20 meV per U below parallel spins. The list leaves out further states, from +42 up."]}}